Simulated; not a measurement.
{"formula": "Ti2V", "space_group": "P2_1/m", "property": "orbital make-up of the electronic states", "method": {"name": "r²SCAN, with Löwdin's projections of the states", "program": "our DFT code", "known_error": "In our tests on 61 crystals, our DFT code and VASP agreed within 0.05 eV on a centre and 1 point on a share nine times in ten, but another choice of orbitals often changes a share by 10 to 60% of itself, and typically moves a centre by 0.1 eV, or by 0.3 for an early metal's d and 0.7 for a metal's p."}, "notes": ["Our DFT code projects the states on free atoms' orbitals, made orthogonal by Löwdin's method, and our own script averages over energy, so counts and shares are approximate.", "A shell's centre is the mean energy of the middle 80% of its filled states, over all its element's atoms, and its marks are the means around their 10% and 90% points. Its count includes its share of the bonds, so a formally empty shell has one too.", "Energies are from the Fermi level, and states are counted down to −17 eV. A shell may have gaps between its marks, so its centre is a mean and needn't be a level. Weight in a distant band can pull a mark far out, and the centre too.", "Densities of states are of both spins, and are converged to about 5%, except beside narrow peaks and in dips. Those at the Fermi level are averaged over about 0.1 eV, so beside a steep edge they take in its tail.", "The rest of the states lies in shells that aren't named, such as most elements' outer s, or in no orbital, as between the atoms. Most metals' empty p shells aren't projected on, so their neighbours' counts and shares take in part of that weight.", "The remaining notes are on the crystal's structure and ground state.", "A non-collinear magnetic order, of which none was calculated, may be lower.", "r²SCAN can give a metal moments that are too large, or that the real one lacks, and can choose the wrong order.", "r²SCAN's large moments on V made several metals' volumes over 5% too large in our tests."], "caution": "The crystal's structure or ground state is in some doubt; see the notes after the results.", "structure": {"cell": {"a": 2.89, "b": 4.396, "c": 7.741, "beta": 90.68}, "sites": [["Ti", "2e", 0.1671, 0.25, 0.1004], ["Ti", "2e", 0.7786, 0.25, 0.4323], ["V", "2e", 0.473, 0.25, 0.7633]], "relaxed_in": "r²SCAN", "starting_structure": "a calculated one from the Open Quantum Materials Database"}, "values": {"filled_shells": {"Ti 3d": {"electrons_per_atom": 3.0, "centre_eV": -1.31, "lower_mark_eV": -2.6, "upper_mark_eV": -0.3}, "V 3d": {"electrons_per_atom": 3.9, "centre_eV": -1.4, "lower_mark_eV": -2.5, "upper_mark_eV": -0.4}}, "states_at_the_fermi_level_per_eV_per_atom": 1.13, "mean_states_per_eV_per_atom_in_ranges_from_the_fermi_level": {"−1.5 to 0 eV": 1.46, "−0.3 to 0 eV": 1.16, "0 to 0.3 eV": 1.04, "0 to 1.5 eV": 1.12}, "shares_at_the_fermi_level_percent": {"Ti 3d": 60, "V 3d": 24, "the rest": 16}, "states_at_the_fermi_level_per_eV_per_atom_of_its_element": {"Ti 3d": 1.02, "V 3d": 0.8}}, "ground_state": {"method": "r²SCAN", "program": "our DFT code", "energy_above_hull_meV_per_atom": 55, "magnetic_order": "antiferromagnetic", "kind_of_order_is_decided_in_this_method": false}, "notes_on_the_results": {"notes": ["Within 1.5 eV of the Fermi level the density of states, per eV and atom and averaged over about 0.1 eV, is highest (1.78) at −1.25 eV. It stays above half of that from −2.48 to +1.18 eV, which reaches beyond those 1.5 eV. Within 1.5 eV of the Fermi level it is lowest (0.69) at +1.30 eV.", "The remaining notes are on the crystal's structure and ground state.", "The crystal's relaxation began in space group P-3m1 with 3 atoms in the primitive cell, and didn't keep that symmetry.", "Started from a learned potential's guess instead, DFT relaxes the crystal into another form, with space group P-3m1 and 16.57 Å³ per atom, which is 19 meV per atom lower, and which the energy above the hull doesn't count.", "The magnetic order is undecided, since the lowest states are too close to rank with confidence."]}, "run_times": {"this_property": ["Our DFT code, r²SCAN single point with density of states (12 atoms, 280 k-points, 1,620-point k-mesh for the density of states, spin-polarised): 2.0 min on 16 vCPUs (Intel Xeon)."]}}